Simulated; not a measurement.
{"step": "Ir(Me-amd)* → Ir(CH3NC(CH2)NCH3)* + H*", "abbreviations": {"Me-amd": "N,N'-dimethylacetamidinate, C4H9N2"}, "face": "IrSi(011)", "about": "Part of a network of reactions for the thermal atomic layer deposition of IrSi on itself. The slab was cut from the crystal at rev-vdW-DF2's lattice (a = 5.556, b = 3.295, c = 6.265 Å), and is 7.4 Å thick, with its lowest 50% of atoms held and Si outermost. In rev-vdW-DF2 it had the lowest surface energy, by only 1 to 3%, of 38 endings of 9 low-index faces that aren't polar, each in its smallest cell, at chemical potentials midway between those of the film's equilibria with its two neighbouring solids. In rev-vdW-DF2's tests of this slab with Cl, CO and an adatom, a finer k-mesh than the energies' moved an energy of adsorption by up to 0.03 eV (1.6%), and more held layers by 0.07 eV (4.1%), where the percentages are of those energies' mean size.", "method": "Plane-wave PAW DFT in our DFT code. rev-vdW-DF2 made the structures and vibrations, from starts that learned potentials proposed, and r²SCAN+rVV10, optB88-vdW and RPBE are single points on those structures. optB88-vdW is close kin to rev-vdW-DF2, so their agreement shows little, and RPBE has no dispersion, so it binds large fragments too weakly. A star marks what is adsorbed. Each fragment is alone in its cell on a clean face, where a film that grows is crowded and rough. Energies are electronic, with no zero-point energy unless they say so. The slab is Ir48Si48, with its lowest 48 atoms held, in a cell of 1.57 nm² by 25 Å, with a dipole correction. Its k-mesh is 2×2 shifted for structures and 2×2 shifted for energies, which are extrapolated from a Gaussian smearing of 0.2 eV. Each energy had a search for lower electronic states. rev-vdW-DF2's also tested for a magnet, and the other methods have spin only where it found one. Wavenumbers are with the slab held still, so by the reduced mass the stretch of a bond to one of its atoms is too low, by up to about half where that atom is much the lighter. Reactants and products are each at their lowest found, and apart, from runs that aren't among those timed here. Atoms count as bonded within 1.22 times the sum of their covalent radii plus 0.1 Å, and hollows of different stacking aren't told apart.", "search": "The learned potential PET-MAD began 18 scans and 40 guesses with the bonds half made, and refined the lowest, which it also tried at 24 other places. Another learned potential climbed from 32 copies of the lowest tops. DFT tried 4 of the lowest paths, and a lower one may exist. Moves between sites and conformers are taken to be faster than the step. One calculator jumped between all these structures, which is the likely cause of any warning on its trajectory's energy.", "known_errors": ["Against 15 barriers of small molecules on Ru, Rh, Ir and NiAl, derived from measurements (three are those of functionals that match molecular beams, one of them RPBE), the mean absolute error was 0.41 eV (46% of the mean size) in rev-vdW-DF2, 0.50 (55%) in r²SCAN+rVV10, 0.35 (39%) in optB88-vdW and 0.16 (18%) in RPBE. On average rev-vdW-DF2 put the 7 from the gas 0.56 eV (77%) too low, the 5 splittings on the surface 0.29 eV (31%) too low and the 3 recombinations 0.28 eV (22%) too high. In rev-vdW-DF2, 29 differences between them of over 0.2 eV (0.87 on average) were 58% off, and 86% had the right sign. So rev-vdW-DF2 missed our pass mark (0.2 eV and 25%, with differences under 50% off and 85% right in sign). RPBE met it. Trends between faces are barely tested. No measured case had a halogen, a precursor or a large ligand, or was on Mo or a silicide.", "In all 26 whole reactions that were checked against tabulated enthalpies (of metal halides, carbonyls and RuO₄), all four methods put the way from the gaseous precursor to the film too far uphill, by a mean 1.6 to 1.9 eV a molecule (47% to 57% of the mean size). Their spread doesn't show this error, and how it's shared among the steps is unknown.", "A random 162 steps were searched again on PET-MAD alone, about three times as hard and from another seed. In rev-vdW-DF2 its top was over 0.1 eV lower (about 14% of a typical barrier) in 24, and that much higher in 11. Only 10 of the lower ones were converged saddles that lead to the products, and those were at most 0.5 eV lower.", "As a test of the program alone, VASP made r²SCAN+rVV10 single points on the same structures for 1099 steps of smaller fragments without spin. Its barriers differed from our DFT code's by a mean 0.004 eV (0.6% of their mean size), and by at most 0.03."], "outcome": "The top is a saddle that was converged on DFT's forces, with a negative curvature along its mode. DFT relaxations from its two sides gave the structures before and after it. Those could stop at 0.05 eV/Å, so either may be a shelf and no true minimum.", "top_above_the_reactants_eV": {"rev-vdW-DF2": 1.26, "r²SCAN+rVV10": 1.33, "optB88-vdW": 1.26, "RPBE": 1.47, "range": "0.21 eV, 16% of their mean size (0.07 eV without RPBE)"}, "reaction_energy_eV": {"rev-vdW-DF2": 0.25, "r²SCAN+rVV10": 0.14, "optB88-vdW": 0.28, "RPBE": 0.56, "range": "0.42 eV, 137% of their mean size (0.14 eV without RPBE)", "signs": "agree"}, "rates": {"about": "By transition-state theory, at kT/h over the highest in free energy of the top and the two sides, with no tunnelling, diffusion or count of equivalent paths. Where two fragments meet, a constant is per site, and is to be multiplied by both coverages. The adsorbate's atoms vibrate harmonically on a rigid slab, with imaginary modes and those under 50 cm⁻¹ raised to that, which understates the entropy of what is loosely bound.", "°C": [200, 300, 400], "forward": {"rev-vdW-DF2_zero_point_change_to_the_top_eV": -0.19, "rev-vdW-DF2_prefactor_over_the_top_at_300_°C_per_s": "1.4e+12", "log10_rate_constant_per_s": {"rev-vdW-DF2": [0.7, 2.7, 4.2], "r²SCAN+rVV10": [-0.1, 2.1, 3.6], "optB88-vdW": [0.7, 2.7, 4.2], "RPBE": [-1.6, 0.8, 2.5], "range": [2.3, 1.9, 1.7], "range_without_RPBE": [0.8, 0.6, 0.6]}}, "backward": {"rev-vdW-DF2_zero_point_change_to_the_top_eV": -0.05, "rev-vdW-DF2_prefactor_over_the_top_at_300_°C_per_s": "1.1e+13", "log10_rate_constant_per_s": {"rev-vdW-DF2": [2.8, 4.6, 5.9], "r²SCAN+rVV10": [0.8, 2.9, 4.5], "optB88-vdW": [3.1, 4.8, 6.1], "RPBE": [3.8, 5.4, 6.6], "range": [3.0, 2.5, 2.1], "range_without_RPBE": [2.3, 1.9, 1.6]}}}, "in_rev-vdW-DF2": {"apart": {"Ir(Me-amd)*": "Ir to 4 Ir and 2 Si; N to 1 Si", "Ir(CH3NC(CH2)NCH3)*": "Ir to 4 Ir and 2 Si; C to 1 Si; N to 1 Si", "H*": "H to 1 Ir"}, "along_the_path": {"before": {"eV_against_the_top_on_the_structures_mesh": -1.23, "parting_C8–H10_Å": 1.1, "bonded": "Ir to 4 Ir and 2 Si; N to 1 Si"}, "top": {"eV_against_the_top_on_the_structures_mesh": 0.0, "parting_C8–H10_Å": 1.78, "bonded": "Ir to 4 Ir and 2 Si; H to 1 Si; N to 1 Si"}, "after": {"eV_against_the_top_on_the_structures_mesh": -0.22, "parting_C8–H10_Å": 2.94, "bonded": "Ir to 4 Ir and 2 Si; H to 1 Si; N to 1 Si"}}, "at_the_top": {"bonds_to_the_slab_Å": {"Ir1–Si(s)": [2.29, 2.41], "Ir1–Ir(s)": [2.65, 2.73, 2.79, 2.88], "H10–Si(s)": [1.61], "N12–Si(s)": [1.78]}, "own_bonds_Å": {"Ir1–N6": 2.05, "C2–N6": 1.47, "N6–C7": 1.37, "C7–C8": 1.4, "C7–N12": 1.4, "N12–C13": 1.47}, "bader_charge_e": -1.69, "bader_charges_e": {"Ir1": -0.48, "C2": 0.31, "N6": -1.0, "C7": 0.82, "C8": -0.07, "N12": -1.39, "C13": 0.33}, "work_function_eV": {"clean": 4.95, "with_it": 4.42}, "d_band_centre_of_the_bonded_atoms_when_clean_eV": -2.11, "largest_move_of_a_slab_atom_Å": 0.36, "wavenumbers_cm-1": "595i 59 77 111 118 133 153 179 214 235 266 282 300 329 416 438 498 561 626 686 794 831 893 956 1013 1065 1093 1103 1148 1149 1210 1296 1372 1393 1405 1425 1431 1443 1455 1487 2897 2908 2966 2970 3012 3067 3092 3180", "structure_Å": "Ir1 0.00 0.00 0.74; C2 1.29 1.80 2.72; H3 1.37 1.75 3.82; H4 2.05 2.49 2.33; H5 0.30 2.19 2.46; N6 1.43 0.45 2.14; C7 2.58 -0.21 2.48; C8 3.60 0.44 3.19; H9 4.52 -0.10 3.39; H10 4.14 1.38 1.78; H11 3.42 1.33 3.79; N12 2.83 -1.49 1.96; C13 3.57 -2.43 2.82; H14 3.41 -3.44 2.42; H15 4.66 -2.24 2.82; H16 3.19 -2.39 3.85; Si(s) 0.01 0.04 -1.66; Ir(s) 0.69 -2.19 -0.83; Ir(s) 0.23 2.38 -0.87; Ir(s) 2.29 0.46 -0.67; Ir(s) -1.90 -1.19 -0.66; Si(s) -1.85 1.27 0.31; Si(s) 4.28 1.59 0.18; Si(s) 2.91 -1.73 0.21"}}, "run_times": ["a search for a fragment's poses with the learned potential PET-MAD (112 atoms): 1,417 s on 16 vCPUs (Intel Xeon).", "a search for a step's saddles with the learned potential PET-MAD (112 atoms): 1,970 s on 16 vCPUs (AMD EPYC).", "rev-vdW-DF2 search for a saddle and its ends in our DFT code, with the learned potential PET-MAD choosing the steps, 2 runs (112 atoms): 1,236 to 1,532 s each on 16 vCPUs (Intel Xeon).", "rev-vdW-DF2 relaxation of a slab in our DFT code (96 atoms): 55 s on 16 vCPUs (AMD EPYC).", "rev-vdW-DF2 single point on a slab in our DFT code, with a search for lower electronic states, 3 runs (96 to 112 atoms): 29 to 276 s each on 16 vCPUs (AMD EPYC).", "r²SCAN+rVV10 single point on a slab in our DFT code, with a search for lower electronic states, 2 runs (96 to 112 atoms): 116 to 522 s each on 16 vCPUs (AMD EPYC, Intel Xeon).", "optB88-vdW single point on a slab in our DFT code, with a search for lower electronic states, 2 runs (96 to 112 atoms): 31 to 62 s each on 16 vCPUs (AMD EPYC, Intel Xeon).", "RPBE single point on a slab in our DFT code, with a search for lower electronic states, 2 runs (96 to 112 atoms): 21 to 109 s each on 16 vCPUs (AMD EPYC, Intel Xeon).", "searches for saddles and their ends with a learned potential, and not DFT (112 atoms): 18 s on one shared H100.", "rev-vdW-DF2 force constants of an adsorbate by finite differences in our DFT code, 3 runs (112 atoms): 736 to 5,062 s each on 16 vCPUs (AMD EPYC, Intel Xeon)."]}